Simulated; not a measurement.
{"formula": "PbTi3O7", "space_group": "P2_1/m", "property": "point defect", "of": {"defect": "Mn on Ti's site", "site": ["Ti", "2e", 0.5516, 0.25, 0.8986]}, "method": {"name": "r²SCAN supercell at one k-point, searched from several starting structures in PBEsol, corrected for its size, and set against HSE06's band edges", "program": "VASP 6.6.1, with our DFT code for the band edges and the permittivity, and pydefect 0.10.1 for the correction", "known_error": "Twenty-nine levels of Ti to Cu, nearly all in tetrahedral semiconductors, were 0.2 eV from measured ones on average, but both in gaps of over 3.5 eV were 0.8 too high; formation energies were 0.5 eV off for Schottky and Frenkel pairs, nearly all in halides, and a like calculation of neutral oxygen vacancies was 0.8 eV off."}, "notes": ["Where Mn has a partly filled d or f shell, its levels are less sure, since r²SCAN misplaces such a shell.", "Only the nearest neighbours are listed, so longer bonds may be left out. In such a compound of Pb and Ti, HSE06's gap may be too wide as well as too narrow, and the levels' depths err with it. The edges' error also passes into the formation energies of charged states, and of those with a shallow or localised carrier.", "The remaining notes are on the crystal's structure and ground state.", "The gap in r²SCAN is typically 20 to 30% too narrow, by our tests."], "caution": "Some of these results are doubtful; see the notes after them.", "structure": {"cell": {"a": 6.608, "b": 3.805, "c": 10.756, "beta": 98.2}, "sites": [["Pb", "2e", 0.0043, 0.25, 0.1503], ["Ti", "2e", 0.2537, 0.25, 0.6553], ["Ti", "2e", 0.5516, 0.25, 0.8986], ["Ti", "2e", 0.6942, 0.25, 0.5653], ["O", "2e", 0.2505, 0.25, 0.8237], ["O", "2e", 0.3556, 0.25, 0.4788], ["O", "2e", 0.4739, 0.25, 0.0732], ["O", "2e", 0.566, 0.25, 0.7143], ["O", "2e", 0.7444, 0.25, 0.383], ["O", "2e", 0.8324, 0.25, 0.9443], ["O", "2e", 0.9552, 0.25, 0.6291]], "relaxed_in": "r²SCAN", "starting_structure": "a calculated one from the Materials Project"}, "values": {"host_band_gap_eV": 3.31, "stable_charges": [0, -1, -2], "further_charges_may_be_stable": true, "transition_levels": [{"charges": "0/-1", "above_valence_band_eV": 1.82, "below_conduction_band_eV": 1.5}, {"charges": "-1/-2", "above_valence_band_eV": 2.5, "below_conduction_band_eV": 0.82}], "formation_energy_with_fermi_level_at_valence_band_top_eV": {"0": 0.25, "-1": 2.07, "-2": 4.56}, "formation_energy_with_fermi_level_in_mid_gap_eV": 0.25, "growth_for_these_energies": {"favours_the_defect": "most", "chemical_potentials_from_elements_at_0_K_eV": {"Mn": -3.66, "Ti": -7.62}, "in_equilibrium_with": ["solid MnO₂ from the Materials Project", "solid PbMnO₃ from Alexandria"]}, "unpaired_electrons": {"0": 3, "-1": 4, "-2": 5}, "capture_of_a_carrier": {"charge_before": -1, "captures": "hole", "zero_phonon_line_eV": 1.82, "relaxation_energy_eV": null, "mean_phonon_energy_meV": null, "huang_rhys_factor": null, "classical_barrier_to_nonradiative_capture_eV": null, "emission_peak_if_radiative_eV": null, "emission_width_at_300_K_eV": null}}, "ground_state": {"method": "r²SCAN", "program": "our DFT code", "energy_above_hull_meV_per_atom": 0, "magnetic_order": "none"}, "notes_on_the_results": {"notes": ["Charges from +3 to −3 were calculated, in a supercell of 88 atoms whose images lie 10.1 Å apart. There, at one mean-value k-point, away from Γ, VASP relaxed 41 defect structures with PBEsol, and then, with r²SCAN, the best at each charge that the defect held. A relaxation stops, often at its first step in the second functional, once it is predicted to gain under 4 meV more in the first or 8 meV in the second, and that gain is counted. One that runs out of steps may have up to 50 meV left. The size correction (after Kumagai and Oba) uses a static permittivity of 32 to 65 by axis. Of three sites it is on the one that is lowest at a charge of +3, by 0.05 and 0.25 eV in PBEsol. Its other charges were started only there, and on another site its levels may differ.", "Aligned by the mean electrostatic potential, HSE06's valence-band top lies 0.42 eV below r²SCAN's, and its conduction-band bottom 0.55 eV above r²SCAN's, whose gap is 2.35 eV with the supercell's settings. These values leave out spin–orbit coupling, which hardly changes the ground state's gap. Unless it is said below, a deep level stays put while those edges move, so its depth changes by that edge's shift.", "No positive state was found to be stable in the gap (though the crossing (+3/0) lies only 0.11 eV inside the valence band).", "At a charge of 0, with three unpaired electrons and 95% of the atoms' spin on one Mn, it has 6 O at 1.85 to 1.98 Å, where Ti had 6 O at 1.85 to 2.04 Å. At a charge of −1, with four unpaired electrons and 93% of the atoms' spin on one Mn, it has 6 O at 1.87 to 2.28 Å, where Ti had 6 O at 1.85 to 2.04 Å. At a charge of −2, with five unpaired electrons and 89% of the atoms' spin on one Mn, it has 6 O at 2.02 to 2.27 Å, where Ti had 6 O at 1.85 to 2.04 Å.", "At a charge of −1 the defect can capture a hole from the valence-band top, which frees 1.82 eV. The energy that the atoms then give to phonons is uncertain, since before they move the captured carrier may lie partly in a band, so it isn't given, and nor is what follows from it. Any error in HSE06's gap passes into these energies. Transitions within Mn's own d or f shells weren't calculated. The hole is taken from its band's edge, though by this method it first traps itself in this crystal, by 0.41 eV, which would lower the zero-phonon line by as much.", "These further numbers aren't settled. A state at a charge of +1 isn't counted, since a carrier is too loosely held for this method to be trusted on its energy. If it is counted, then by r²SCAN's own states, at +3, +2, +1, 0, −1, −2 and −3, (+1/0) lies 0.06 eV above the valence-band top. A carrier in a wide orbital is counted from its band edge there, and moves with it from r²SCAN to HSE06. The energy of so spread a hole depends on the cell. At its one k-point, the perfect crystal's highest filled level lies 0.10 eV below the valence-band top.", "These numbers aren't settled, and are only for information. With the Fermi level at the valence-band top, the formation energy came out at 0.57 eV at a charge of +3.", "With the Fermi level at the valence-band top, the formation energy is 9.32 eV at a charge of −3. By these runs that charge is never stable, and in a larger cell the defect may not keep it.", "O₂ is taken as no richer than at 1000 K and 1 bar, and all else is at 0 K. Elemental Mn is taken as antiferromagnetic, body-centred cubic δ-Mn. That came out below α-Mn, the real form at room temperature, in the collinear magnetic orders that we calculated. With the Fermi level less than 1.25 eV below the conduction-band bottom its energy is below zero, so it would form until it had pushed the Fermi level back."]}, "run_times": {"this_property": ["Our DFT code, r²SCAN single point (22 atoms, 36 k-points): 9 s on 4 vCPUs (AMD EPYC).", "Our DFT code, HSE06 single point with band energies (22 atoms, 36 k-points, bands at 5 k-points): 2.2 min on 16 vCPUs (AMD EPYC).", "Our DFT code, r²SCAN single point with band energies (22 atoms, 80 k-points, bands at 4 k-points): 13 s on 4 vCPUs (AMD EPYC).", "Our DFT code, r²SCAN DFPT Γ-point phonons, permittivity and Born charges with their ground state (22 atoms, 60 k-points, further k-points of its own for the field's response): 64 s on 16 vCPUs (AMD EPYC).", "pydefect, finite-size charge corrections, 43 runs: 2 to 3 s each on 4 vCPUs, summing to 1.8 min.", "Its runs, timed or not, include those on the perfect crystal, and any on an element, but not those behind its hull of competing phases."]}}